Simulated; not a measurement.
{"formula": "K6CoS4", "space_group": "P6_3mc", "property": "surface energy and band edges", "of": {"face": "(1 1 -2 0)", "termination": "K, with KS at 0.73 Å beneath it as cut"}, "method": {"name": "r²SCAN+rVV10 on a slab, with HSE06 for the band edges that are marked so", "program": "dft", "known_error": "Magnets with a gap are untested, and on ten faces of other crystals ionisation energies were on average 0.8 eV too low in r²SCAN and 0.4 eV off in HSE06, and up to 1.7 and 1.1 too low."}, "notes": ["The slab was started in the crystal's magnetic order, and no other was tried at the face.", "The band edges are the crystal's own, and leave out the face's states in the gap.", "The moments are sizes, for each element's outermost atoms, however deep those lie. Each is within a sphere whose radius is about 0.4 of its atom's shortest bond, so a change in that bond at the face changes the value by that alone.", "The cut isn't flat, but goes round some atoms.", "The cut breaks 15.7 K–S (3.11 to 3.60 Å) bonds per nm², for the two new faces together.", "The slab's atoms weren't shaken in DFT, so any distortion that orders the orbitals at the face may have been missed. In our tests with a U on six faces whose ions have a choice of orbitals, shaking lowered two surface energies, by 12 and 23%.", "The slab is bare and stoichiometric. A learned potential (PET-OMat) chose its cut and starting positions, from which r²SCAN+rVV10 relaxed it, with its middle held. A reconstruction may have been missed.", "The remaining notes are on the crystal's structure and ground state.", "Without a U, the gap in r²SCAN+rVV10 of a compound with moments on an open d shell can be several times too narrow.", "r²SCAN+rVV10 can choose the wrong magnetic order, or give one to a crystal that really has none."], "caution": "Some of these results are doubtful; see the notes after them.", "structure": {"cell": {"a": 9.71, "c": 7.552}, "sites": [["K", "6c", 0.1467, 0.8533, 0], ["K", "6c", 0.472, 0.528, 0.3195], ["Co", "2b", "1/3", "2/3", 0.7046], ["S", "2b", "1/3", "2/3", 0.0177], ["S", "6c", 0.1992, 0.8008, 0.6071]], "relaxed_in": "r²SCAN+rVV10", "starting_structure": "a calculated one from the Materials Project", "slab": {"atoms": 110, "thickness_A": 24.3, "surface_cell": {"a": 7.55, "b": 16.82, "gamma": 90.0}}}, "values": {"surface_energy_J_per_m2": 0.41, "ionisation_energy_eV": 2.15, "electron_affinity_eV": 0.6, "ionisation_energy_hse06_eV": 3.13, "electron_affinity_hse06_eV": 0.23, "gap_at_face_eV": 1.27, "empty_surface_states_below_conduction_bottom_eV": 0.28, "tensile_surface_stress_averaged_over_directions_N_per_m": 0.0, "outer_atoms_move_out_from_slab_middle_A": {"K": -0.05}, "moment_within_spheres_of_topmost_atoms_μB": {"Co": 2.41}, "their_moment_within_spheres_in_the_crystal_μB": {"Co": 2.4}}, "ground_state": {"method": "r²SCAN+rVV10", "program": "dft", "energy_above_hull_meV_per_atom": 0, "magnetic_order": "antiferromagnetic"}, "notes_on_the_results": {"notes": ["Those differ slightly, which adds to the error of any difference between the runs, and can by itself fail a check.", "The lowest of the face's empty states lies only 0.88 eV under the vacuum level, and so may reach well outside the face."]}, "run_times": {"this_property": ["The learned potential PET-OMat, first guess at the structure, which DFT may not use (22 atoms): 7 s on 4 vCPUs (Intel Xeon).", "The learned potential PET-OMat, screening and relaxations of candidate slabs, 4 runs: from 96 s (at most 96 atoms, 1 face) to 6.0 min (at most 96 atoms, 11 faces) on 16 vCPUs, summing to 12 min.", "r²SCAN+rVV10 relaxation in a fixed cell, 5 runs (spin-polarised, cell with vacuum): from 64 s (44 atoms, 6 k-points, 5 steps) to 5.2 min (88 atoms, 2 k-points, 7 steps) on 16 vCPUs (AMD EPYC), summing to 12 min.", "r²SCAN+rVV10 relaxation in a fixed cell, 2 runs (132 atoms, spin-polarised, cell with vacuum): 11 min (6 k-points, 5 steps) and 25 min (12 k-points, 6 steps) on 32 vCPUs (AMD EPYC).", "r²SCAN+rVV10 single point, 16 runs (spin-polarised): from 14 s (22 atoms, 3×3×3 k-mesh) to 11 min (132 atoms, 6 k-points, cell with vacuum) on 16 vCPUs (AMD EPYC), summing to 40 min.", "r²SCAN+rVV10 single point, 2 runs (132 atoms, 24 k-points, spin-polarised, cell with vacuum): 30 to 31 min each on 32 vCPUs (Intel Xeon).", "r²SCAN+rVV10 single point with band energies, 3 runs (spin-polarised): from 13 s (22 atoms, 3×3×3 k-mesh, bands at 1 k-point) to 9.4 min (110 atoms, 6 k-points, bands at 17 k-points, cell with vacuum) on 16 vCPUs (AMD EPYC), summing to 13 min.", "r²SCAN+rVV10 single point with band energies (132 atoms, 24 k-points, bands at 14 k-points, spin-polarised, cell with vacuum): 33 min on 32 vCPUs (Intel Xeon).", "HSE06 single point with band energies (22 atoms, 3×3×3 k-mesh, bands at 1 k-point, spin-polarised): 98 s on 16 vCPUs (AMD EPYC).", "HSE06 single point, 2 runs (spin-polarised, cell with vacuum): 4.7 min (66 atoms, 2 k-points) and 5.2 min (44 atoms, 4 k-points) on 16 vCPUs (AMD EPYC).", "HSE06 single point (88 atoms, 6 k-points, spin-polarised, cell with vacuum): 17 min on 32 vCPUs (AMD EPYC).", "r²SCAN+rVV10 single point, with its SCF unconverged (66 atoms, 9 k-points, spin-polarised, cell with vacuum): 20 min on 16 vCPUs (AMD EPYC).", "r²SCAN+rVV10 single point (66 atoms, 9 k-points, spin-polarised, cell with vacuum): 31 min on 32 vCPUs (Intel Xeon).", "r²SCAN+rVV10 single point (66 atoms, 36 k-points, spin-polarised, cell with vacuum): 35 min on 16 vCPUs (AMD EPYC).", "Together these used 133 vCPU-hours.", "These runs were for 4 cuts of its faces together."]}}